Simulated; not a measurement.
{"formula": "RbCdScSe3", "space_group": "P2_1/m", "property": "spin–orbit splittings at the band edges", "method": {"name": "r²SCAN with spin–orbit coupling", "program": "dft", "known_error": "In our tests on 11 semiconductors with no atom heavier than tellurium, r²SCAN's split-off energies were typically 5% under the measured ones (in Carrier and Wei, arXiv:cond-mat/0403409), while its gaps are usually too narrow, and its spin splittings have had only one test against measurement (Sakano et al., arXiv:1205.3005)."}, "notes": ["The bands, and so the gap, were made self-consistent with spin–orbit coupling, with no atom moved.", "The crystal has an inversion, which with time reversal keeps every level twofold, so no band's spins are split.", "Coordinates of k are in the reciprocal axes of the conventional cell.", "The remaining notes are on the crystal's structure and ground state.", "The gap in r²SCAN+rVV10 is typically 20 to 30% too narrow, by our tests."], "values": {"r²SCAN_gap_without_the_coupling_eV": 2.07, "r²SCAN_gap_with_the_coupling_eV": 1.96, "valence_top_at": "Γ", "conduction_bottom_at": "zone-boundary point k = (0, 0, 0.5)", "valence_split_off_energy_eV": 0.33, "valence_spin_splitting_meV": 0, "valence_spin_splitting_coefficient_α_eV_Å": 0, "conduction_spin_splitting_meV": 0, "conduction_spin_splitting_coefficient_α_eV_Å": 0}, "structure": {"cell": {"a": 8.803, "b": 4.087, "c": 10.075, "beta": 109.71}, "sites": [["Rb", "2e", 0.2262, 0.25, 0.2503], ["Cd", "2e", 0.0833, 0.25, 0.6152], ["Sc", "2e", 0.6685, 0.25, 0.1261], ["Se", "2e", 0.12, 0.25, 0.8791], ["Se", "2e", 0.5268, 0.25, 0.8523], ["Se", "2e", 0.7613, 0.25, 0.4463]], "relaxed_in": "r²SCAN+rVV10", "starting_structure": "a calculated one from the Alexandria database"}, "ground_state": {"method": "r²SCAN+rVV10", "program": "dft", "energy_above_hull_meV_per_atom": 41, "magnetic_order": "none"}, "notes_on_the_results": {"notes": ["Without the coupling, the valence edge at Γ has three levels within 286 meV. With it, the second pair of levels there lies 148 meV lower than the first, and the third 485 meV lower. That fits one threefold level which the crystal field has split, with a split-off energy of 330 meV, though the levels' orbitals weren't examined.", "Without the coupling, the conduction edge isn't a threefold level that lies clear of the other bands, so it gets no split-off energy."]}, "run_times": {"this_property": ["r²SCAN single point, 2 runs (12 atoms): 10 s (32 k-points) and 25 s (120 k-points) on 4 vCPUs (Intel Xeon).", "r²SCAN single point with band energies (12 atoms, 32 k-points, bands at 89 k-points): 22 s on 16 vCPUs (AMD EPYC).", "r²SCAN single point with band energies (12 atoms, 32 k-points, bands at 26 k-points): 21 s on 4 vCPUs (Intel Xeon).", "r²SCAN+SOC single point with band energies (12 atoms, 32 k-points, with a search for the band edges over many further k-points): 30 s on 16 vCPUs (Intel Xeon).", "Together these used 18 vCPU-minutes."]}}